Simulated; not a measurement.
{"material": "amorphous Al₂Hf₂O₇ on monolayer MoTe₂", "family": "amorphous insulators on monolayer channels", "design": {"channel": "MoTe2", "host": "Al", "guest": "Hf", "share": 0.5, "nitrogen": 0}, "what": "one cell of amorphous Al₂Hf₂O₇", "formula": "Al20Hf20O70", "method": "Quenched from the melt with the learned potential PET-MAD, which also gave the vibrations, and relaxed with its cell in r²SCAN (our DFT code). The gap with vibrations is from one snapshot, so its difference from the gap at rest is noisy. A gap is at Γ. It passes over one filled level for every 20 anions, and up to as many empty ones that are spread over fewer than ten atoms. The optical permittivity is from r²SCAN in VASP.", "check_against_measurements": {"summary": "This method failed its check, against 20 barriers for holes by photoemission on MoS₂ and WS₂ of one or more layers. A change of insulator was 1.31 eV off (root mean square), where 0.5 was allowed and predicting no change gives 1.28. The values were 1.0 eV off, and the worst, one each of TiO₂ and ZnO, 2.5 eV. Three changes of channel on silica were 0.95 eV off, against 0.57. Six conduction edges by internal photoemission were from 0.4 eV too low to 1.4 eV too high. These figures are from before hydrogen was tethered to the anions in the melt. The channel's gap, which the barrier for electrons subtracts, is unchecked, as are the density, the permittivity and the bonds.", "properties": {}}, "caveats": ["By our own rule, a cell is partly crystallised if its cations' strongest Bragg peak is over half a perfect crystal's. Glassy ones have 0.15 to 0.4 of it, and some lie between.", "The hybrid's gaps of these glasses can miss those of real films by about 2 eV either way. Silica's is 9.9 eV against a measured 8.9 (Afanas'ev and Stesmans, 2000)."], "quench_ps": 14.1, "partly_crystallised": false, "density_g_cm3": 6.654, "optical_permittivity_zz": 3.589, "gap_ev": {"r2scan": 4.716, "hse06": 5.81, "dielectric_dependent_pbe0": 6.842, "dielectric_dependent_pbe0_with_vibrations": 6.461}, "cations": {"Al": {"anions_around": 4.6, "median_bond_angstrom": 1.819}, "Hf": {"anions_around": 6.3, "median_bond_angstrom": 2.101}}, "largest_force_left_ev_angstrom": 0.022, "structure_from_learned_potential": {"lattice_angstrom": [[11.009, 0.0, 0.0], [0.0, 11.009, 0.0], [0.0, 0.0, 11.009]], "sites_fractional": [["Hf", 0.6261, 0.7214, 0.8617], ["O", 0.4359, 0.7488, 0.5163], ["O", 0.5634, 0.614, 0.722], ["Hf", 0.0367, 0.3309, 0.1599], ["Al", 0.4971, 0.4981, 0.6372], ["Hf", 0.9036, 0.743, 0.6022], ["O", 0.0018, 0.2458, 0.309], ["Al", 0.3671, 0.474, 0.8909], ["Al", 0.324, 0.3226, 0.0655], ["O", 0.5106, 0.3482, 0.5668], ["Al", 0.9129, 0.77, 0.9393], ["O", 0.3918, 0.6267, 0.9227], ["O", 0.9814, 0.8026, 0.4378], ["Al", 0.5022, 0.1413, 0.1474], ["Al", 0.3965, 0.2806, 0.6633], ["Al", 0.4752, 0.314, 0.3992], ["O", 0.8811, 0.2659, 0.5972], ["O", 0.7261, 0.8748, 0.2821], ["Al", 0.093, 0.8413, 0.7802], ["O", 0.0664, 0.507, 0.1743], ["O", 0.1843, 0.7573, 0.6018], ["O", 0.8484, 0.3463, 0.1333], ["O", 0.5321, 0.7597, 0.0359], ["Hf", 0.8742, 0.2917, 0.7985], ["O", 0.24, 0.0603, 0.2755], ["O", 0.9019, 0.6073, 0.9609], ["Al", 0.136, 0.7646, 0.4211], ["O", 0.0422, 0.2113, 0.7562], ["O", 0.7561, 0.7299, 0.7087], ["O", 0.5977, 0.2342, 0.0631], ["O", 0.5367, 0.8468, 0.7538], ["O", 0.6586, 0.5733, 0.9743], ["O", 0.2514, 0.884, 0.413], ["O", 0.4504, 0.4029, 0.775], ["Hf", 0.7995, 0.517, 0.0882], ["Hf", 0.3653, 0.0591, 0.4077], ["O", 0.7649, 0.8438, 0.9104], ["O", 0.8705, 0.0552, 0.4675], ["O", 0.3844, 0.9863, 0.5871], ["O", 0.9875, 0.9817, 0.2593], ["Al", 0.9946, 0.1021, 0.3689], ["O", 0.1425, 0.504, 0.7689], ["O", 0.8993, 0.4623, 0.7257], ["O", 0.0976, 0.1249, 0.5038], ["Hf", 0.6148, 0.7361, 0.5805], ["Hf", 0.7021, 0.3005, 0.5437], ["O", 0.9961, 0.7071, 0.7865], ["O", 0.3357, 0.2263, 0.4939], ["Hf", 0.5407, 0.8565, 0.2021], ["O", 0.5417, 0.671, 0.2778], ["Al", 0.9399, 0.4336, 0.5672], ["O", 0.2412, 0.2894, 0.6908], ["O", 0.5676, 0.5658, 0.4947], ["Al", 0.1794, 0.2582, 0.5437], ["O", 0.1691, 0.695, 0.0239], ["O", 0.6569, 0.9159, 0.5556], ["Hf", 0.1764, 0.5595, 0.5947], ["O", 0.6873, 0.3139, 0.7288], ["O", 0.1824, 0.962, 0.083], ["O", 0.7646, 0.6998, 0.4704], ["O", 0.5114, 0.9631, 0.3563], ["O", 0.3497, 0.5251, 0.5804], ["O", 0.3312, 0.6028, 0.1891], ["Al", 0.9927, 0.5409, 0.8379], ["O", 0.8283, 0.0705, 0.0327], ["O", 0.9924, 0.5935, 0.5611], ["O", 0.4432, 0.4205, 0.0291], ["O", 0.2097, 0.6214, 0.4137], ["O", 0.2193, 0.2935, 0.1765], ["Al", 0.7704, 0.0073, 0.895], ["Hf", 0.697, 0.0289, 0.3898], ["Hf", 0.9594, 0.0853, 0.6346], ["Hf", 0.3931, 0.6029, 0.3847], ["O", 0.0047, 0.9051, 0.9053], ["O", 0.0048, 0.3836, 0.9114], ["Al", 0.2182, 0.1255, 0.1276], ["Hf", 0.9947, 0.9916, 0.07], ["O", 0.8423, 0.0872, 0.7723], ["Al", 0.7558, 0.2075, 0.1049], ["O", 0.8284, 0.621, 0.2392], ["Al", 0.219, 0.8995, 0.233], ["O", 0.9199, 0.8158, 0.099], ["O", 0.5558, 0.0007, 0.1088], ["O", 0.8105, 0.4479, 0.4757], ["Al", 0.3184, 0.8413, 0.5624], ["Hf", 0.3097, 0.785, 0.9819], ["O", 0.1221, 0.7658, 0.2538], ["Al", 0.139, 0.337, 0.8145], ["O", 0.2439, 0.8497, 0.829], ["O", 0.7285, 0.1399, 0.2552], ["O", 0.3573, 0.8454, 0.1724], ["O", 0.6222, 0.1367, 0.5277], ["O", 0.0967, 0.3948, 0.5311], ["O", 0.2521, 0.3646, 0.9277], ["O", 0.4671, 0.167, 0.7442], ["Hf", 0.551, 0.0111, 0.6779], ["O", 0.3642, 0.1654, 0.0608], ["O", 0.7629, 0.2756, 0.9373], ["O", 0.6277, 0.0662, 0.8493], ["Hf", 0.5893, 0.2469, 0.8722], ["Hf", 0.8882, 0.7959, 0.2762], ["Al", 0.1694, 0.6272, 0.1699], ["O", 0.6447, 0.4887, 0.1865], ["O", 0.4603, 0.1848, 0.2992], ["O", 0.6326, 0.3556, 0.3811], ["Hf", 0.6954, 0.538, 0.3629], ["O", 0.9992, 0.9076, 0.6607], ["O", 0.0685, 0.1627, 0.0674], ["O", 0.4015, 0.4362, 0.341], ["Hf", 0.5051, 0.5809, 0.1055]]}, "structure_after_r2scan": {"lattice_angstrom": [[11.229, -0.155, 0.367], [-0.155, 10.964, -0.33], [0.367, -0.33, 10.623]], "sites_fractional": [["Hf", 0.6299, 0.7179, 0.8519], ["O", 0.4237, 0.7369, 0.5284], ["O", 0.5509, 0.6187, 0.6991], ["Hf", 0.0372, 0.3412, 0.1832], ["Al", 0.4773, 0.4972, 0.6184], ["Hf", 0.9048, 0.7203, 0.5828], ["O", 0.9819, 0.2579, 0.3349], ["Al", 0.3789, 0.4855, 0.904], ["Al", 0.338, 0.3804, 0.1347], ["O", 0.4986, 0.3388, 0.555], ["Al", 0.9074, 0.7786, 0.9283], ["O", 0.4321, 0.6391, 0.9237], ["O", 0.9882, 0.7799, 0.4139], ["Al", 0.4982, 0.1513, 0.1577], ["Al", 0.3792, 0.275, 0.6781], ["Al", 0.4933, 0.3217, 0.3834], ["O", 0.8656, 0.2512, 0.5892], ["O", 0.7167, 0.8649, 0.2808], ["Al", 0.0921, 0.8236, 0.7499], ["O", 0.0775, 0.5168, 0.1721], ["O", 0.1603, 0.7392, 0.5984], ["O", 0.849, 0.3511, 0.1619], ["O", 0.5956, 0.7551, 0.0469], ["Hf", 0.8725, 0.287, 0.7931], ["O", 0.2602, 0.0494, 0.2678], ["O", 0.9013, 0.6151, 0.9587], ["Al", 0.1472, 0.7675, 0.4093], ["O", 0.0294, 0.1916, 0.7281], ["O", 0.7466, 0.7232, 0.689], ["O", 0.6169, 0.2421, 0.0967], ["O", 0.5063, 0.8553, 0.8156], ["O", 0.6648, 0.5619, 0.9425], ["O", 0.2512, 0.8885, 0.4506], ["O", 0.4202, 0.4245, 0.757], ["Hf", 0.7958, 0.4925, 0.0512], ["Hf", 0.354, 0.0482, 0.4302], ["O", 0.7687, 0.8549, 0.8996], ["O", 0.8596, 0.0232, 0.4639], ["O", 0.3915, 0.981, 0.6133], ["O", 0.9956, 0.9919, 0.2485], ["Al", 0.9807, 0.1054, 0.3723], ["O", 0.1416, 0.5238, 0.7714], ["O", 0.9024, 0.4525, 0.7188], ["O", 0.0769, 0.1093, 0.5021], ["Hf", 0.6083, 0.727, 0.5585], ["Hf", 0.6944, 0.2946, 0.5499], ["O", 0.9788, 0.7003, 0.7689], ["O", 0.3041, 0.1963, 0.5432], ["Hf", 0.547, 0.8652, 0.1968], ["O", 0.5037, 0.6908, 0.266], ["Al", 0.9408, 0.4071, 0.5523], ["O", 0.228, 0.2892, 0.7415], ["O", 0.5631, 0.5563, 0.4603], ["Al", 0.1476, 0.2287, 0.6043], ["O", 0.2043, 0.6986, 0.9933], ["O", 0.6399, 0.9072, 0.5802], ["Hf", 0.1676, 0.5439, 0.578], ["O", 0.677, 0.3184, 0.7384], ["O", 0.1921, 0.9855, 0.0548], ["O", 0.7665, 0.6926, 0.4473], ["O", 0.5063, 0.9559, 0.37], ["O", 0.3404, 0.5066, 0.5462], ["O", 0.3323, 0.5602, 0.162], ["Al", 0.9861, 0.5451, 0.8265], ["O", 0.8338, 0.0894, 0.0426], ["O", 0.9935, 0.5678, 0.5333], ["O", 0.4711, 0.4141, 0.0093], ["O", 0.2137, 0.6186, 0.3984], ["O", 0.2125, 0.3056, 0.2106], ["Al", 0.7545, 0.0185, 0.9147], ["Hf", 0.6846, 0.0133, 0.411], ["Hf", 0.9381, 0.0568, 0.6302], ["Hf", 0.3889, 0.591, 0.3727], ["O", 0.0202, 0.8993, 0.8918], ["O", 0.9994, 0.3899, 0.9109], ["Al", 0.2281, 0.1489, 0.1358], ["Hf", 0.0046, 0.0051, 0.0601], ["O", 0.8282, 0.091, 0.7837], ["Al", 0.7599, 0.2093, 0.1515], ["O", 0.8389, 0.6116, 0.2196], ["Al", 0.2373, 0.9065, 0.1829], ["O", 0.9202, 0.8279, 0.0917], ["O", 0.5613, 0.0139, 0.1133], ["O", 0.807, 0.441, 0.4849], ["Al", 0.3101, 0.8356, 0.5983], ["Hf", 0.3369, 0.7989, 0.93], ["O", 0.1658, 0.7728, 0.2368], ["Al", 0.1527, 0.383, 0.856], ["O", 0.2518, 0.8454, 0.7728], ["O", 0.738, 0.1344, 0.2933], ["O", 0.3746, 0.8513, 0.1128], ["O", 0.6193, 0.1277, 0.5577], ["O", 0.0973, 0.3698, 0.5489], ["O", 0.2509, 0.4163, 0.9749], ["O", 0.4625, 0.1856, 0.7717], ["Hf", 0.5367, 0.0167, 0.7103], ["O", 0.3757, 0.2043, 0.0814], ["O", 0.7607, 0.3319, 0.9438], ["O", 0.6199, 0.086, 0.8768], ["Hf", 0.5843, 0.2697, 0.903], ["Hf", 0.8772, 0.7864, 0.268], ["Al", 0.1874, 0.6278, 0.14], ["O", 0.6491, 0.5006, 0.1761], ["O", 0.4595, 0.1758, 0.3229], ["O", 0.6468, 0.3455, 0.3688], ["Hf", 0.7234, 0.518, 0.351], ["O", 0.9861, 0.8875, 0.6477], ["O", 0.0782, 0.1803, 0.0746], ["O", 0.4196, 0.4171, 0.2907], ["Hf", 0.5259, 0.5894, 0.0946]]}, "run_times": ["r²SCAN and HSE06 on the channel in our DFT code, 2 runs (3 to 12 atoms): 17 to 235 s each on 16 vCPUs (AMD EPYC, Intel Xeon).", "melt, quench and vibrations of the glass with PET-MAD, 6 runs (110 atoms): 1,183 to 3,055 s each on 4 vCPUs (AMD EPYC, Intel Xeon).", "r²SCAN relaxation of the glass in our DFT code, 6 runs (110 atoms): 103 to 421 s each on 16 vCPUs (AMD EPYC, Intel Xeon).", "levels of the glass in our DFT code, once with HSE06 and twice with dielectric-dependent PBE0, 6 runs (110 atoms): 289 to 497 s each on 16 vCPUs (AMD EPYC).", "melt and quench of the film with PET-MAD, 16 runs (166 atoms): 999 to 2,696 s each on 4 vCPUs (AMD EPYC, Intel Xeon).", "relaxation of the sheet on the film with PET-MAD and D3, 16 runs (202 atoms): 389 to 1,817 s each on 4 vCPUs (AMD EPYC, Intel Xeon).", "r²SCAN+rVV10 relaxation of the stack in our DFT code, 16 runs (202 atoms): 135 to 577 s each on 16 vCPUs (AMD EPYC, Intel Xeon)."]}